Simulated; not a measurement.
{"formula": "Ba2SrWO6", "space_group": "R-3", "property": "dielectric response", "method": {"name": "r²SCAN perturbation theory, at 0 K", "program": "dft", "known_error": "In our tests against measurements, in r²SCAN, electronic permittivities under 5, in transition metals' compounds, were typically 10% off (4 crystals), and static ones from 20 to 40 were 16% off (20, mostly measured at room temperature)."}, "notes": ["The indices and the reflectance, at normal incidence, hold well below the gap and above the vibrations, and the polarisability is by Clausius and Mossotti's relation. A single permittivity is a mean over directions, and the single index and the reflectance follow from the mean electronic permittivity. The principal indices are listed lowest first, and the birefringence is their spread.", "Tensors have x along a and y in the plane of a and b, and a Born tensor is that of the atom at its site's listed position, with a row for each direction of the field.", "The listed frequencies are harmonic, at Γ and transverse, with each degenerate set given once. Stability away from Γ wasn't calculated.", "The values leave out spin–orbit coupling.", "The remaining notes are on the crystal's structure and ground state.", "In a wide-gap oxide of Ti, V, Nb, Ta, Mo or W, the gap in r²SCAN is typically 0 to 15% below the measured edge of absorption, by our tests."], "structure": {"cell": {"a": 6.124, "c": 14.635}, "sites": [["Ba", "6c", 0, 0, 0.2525], ["Sr", "3a", 0, 0, 0], ["W", "3b", 0, 0, 0.5], ["O", "18f", 0.0443, 0.4613, 0.2426]], "relaxed_in": "r²SCAN", "starting_structure": "a calculated one from the Materials Project"}, "values": {"static_permittivity": 28.4, "electronic_permittivity": 4.1, "ionic_permittivity": 24.3, "refractive_index": 2.03, "principal_refractive_indices": [2.018, 2.03, 2.03], "birefringence": 0.012, "reflectance_below_the_gap": 0.115, "electronic_polarisability_Å3_per_formula_unit": 19.2, "static_permittivity_tensor": [[21.2, 0, 0], [0, 21.2, 0], [0, 0, 42.8]], "electronic_permittivity_tensor": [[4.12, 0, 0], [0, 4.12, 0], [0, 0, 4.07]], "born_charges_e": [{"site": "Ba", "mean": 2.72, "tensor": [[2.77, 0.1, 0], [-0.1, 2.77, 0], [0, 0, 2.63]]}, {"site": "Sr", "mean": 3.08, "tensor": [[3.16, -0.26, 0], [0.26, 3.16, 0], [0, 0, 2.93]]}, {"site": "W", "mean": 7.12, "tensor": [[7.08, -0.26, 0], [0.26, 7.08, 0], [0, 0, 7.21]]}, {"site": "O", "mean": -2.61, "tensor": [[-2.61, -0.72, 0.82], [-0.83, -2.65, 0.79], [0.85, 0.81, -2.57]]}], "infrared_active_frequencies_cm-1": [77, 107, 168, 174, 198, 260, 282, 297, 544, 556], "permittivity_that_each_adds": [9.68, 4.22, 1.34, 2.03, 0.88, 0.4, 0.92, 3.31, 0.55, 0.98], "other_optical_frequencies_cm-1": [32, 87, 118, 191, 391, 415, 581, 814], "highest_polar_longitudinal_frequency_cm-1": 698}, "ground_state": {"method": "r²SCAN", "program": "dft", "energy_above_hull_meV_per_atom": 0, "magnetic_order": "none"}, "notes_on_the_results": {"notes": ["Of the 24.3 that the ions add to the mean permittivity, 9.68 comes from the vibration at 77 cm⁻¹ (kinetic energy 51% Ba, 30% O and 17% W), 4.22 from that at 107 cm⁻¹ (52% Ba, 22% O and 22% W) and 3.31 from that at 297 cm⁻¹ (61% O and 34% W). The polar vibrations' mean frequency, weighted by what each adds and taken over inverse squares, is 105 cm⁻¹.", "The lowest optical vibration's kinetic energy is 81% O and 19% Ba, and the highest one's 100% O.", "The structure's symmetry forbids piezoelectricity."]}, "run_times": {"this_property": ["r²SCAN DFPT Γ-point phonons, permittivity and Born charges with their ground state (10 atoms, 4×4×4 k-mesh, 4×4×4 k-mesh for the field's response in a reduced basis): 64 s on 16 vCPUs (AMD EPYC)."]}}